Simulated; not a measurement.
{"series": "CHCCHCC* → CHCC* + CHC* on IrAl(110)", "what_changes": "the layer that covers the face", "about": "These values are gathered from the members' own records, and the series may have further members that aren't given here. A pair of members is compared in the methods that have both. The methods disagree on it if two put it in opposite orders, each by more than any stated margin, and it's otherwise too close to tell if one is within that margin. Signs are counted likewise. A percentage is null where the mean size is within the margin. Agreement between methods doesn't show that they're right.", "quantities": [{"quantity": "the top above the reactants, in eV", "methods_and_checks": ["Plane-wave PAW DFT. rev-vdW-DF2 made the structures and vibrations, from starts that learned potentials proposed, and r²SCAN+rVV10, optB88-vdW and RPBE are single points on those structures. optB88-vdW is close kin to rev-vdW-DF2, so their agreement shows little. RPBE has no dispersion, so it binds large fragments too weakly, to the slab and to each other. A star marks what is adsorbed. Energies are electronic, with no zero-point energy unless they say so. PET-MAD ran with D3 dispersion. A covered cell keeps its whole layer, and no barrier to getting through that is counted. Against 15 barriers of small molecules on Ru, Rh, Ir and NiAl, derived from measurements (three are those of functionals that match molecular beams, one of them RPBE), the mean absolute error was 0.41 eV (46% of the mean size) in rev-vdW-DF2, 0.50 (55%) in r²SCAN+rVV10, 0.35 (39%) in optB88-vdW and 0.16 (18%) in RPBE. On average rev-vdW-DF2 put the 7 from the gas 0.56 eV (77%) too low, the 5 splittings on the surface 0.29 eV (31%) too low and the 3 recombinations 0.28 eV (22%) too high. In rev-vdW-DF2, 29 differences between them of over 0.2 eV (0.87 on average) were 58% off, and 86% had the right sign. So rev-vdW-DF2 missed our pass mark (0.2 eV and 25%, with differences under 50% off and 85% right in sign). RPBE met it. Trends between faces are barely tested. No measured case had a halogen, a precursor or a large ligand, or was on Mo or a silicide. That check is of clean faces. Among spectators only two values were checked, water's binding among O on Ru and CO's barrier to burning among O on Rh (with 0.44 of a layer, against the measured 0.5), and the mean absolute error was 0.18 eV (20% of the mean size) in rev-vdW-DF2, 0.33 (37%) in r²SCAN+rVV10, 0.18 (21%) in optB88-vdW and 0.27 (30%) in RPBE. These are too few for a pass."], "members": [{"member": "none", "rev-vdW-DF2": 2.19, "r²SCAN+rVV10": 2.28, "optB88-vdW": 2.13, "RPBE": 2.31}, {"member": "Al*, 16 in the cell, or 15.6 a nm²", "note": "Its own record lists doubts.", "rev-vdW-DF2": 1.67, "r²SCAN+rVV10": 1.84, "optB88-vdW": 1.64, "RPBE": 1.58}], "agreement": {"margin": 0.05, "all methods but RPBE": {"on_each_member's_sign": {"agree": 2, "disagree": 0}, "on_each_pair's_order": {"agree": 1, "disagree": 0}}, "all methods": {"on_each_member's_sign": {"agree": 2, "disagree": 0}, "on_each_pair's_order": {"agree": 1, "disagree": 0}}, "r²SCAN+rVV10 against rev-vdW-DF2": {"on_each_member's_sign": {"agree": 2, "disagree": 0}, "on_each_pair's_order": {"agree": 1, "disagree": 0}, "mean_difference": 0.13, "mean_absolute_difference_as_percent_of_the_mean_size": 6.7, "mean_absolute_difference_in_changes_between_members_as_percent_of_their_mean_size": 15.4}, "optB88-vdW against rev-vdW-DF2": {"on_each_member's_sign": {"agree": 2, "disagree": 0}, "on_each_pair's_order": {"agree": 1, "disagree": 0}, "mean_difference": -0.045, "mean_absolute_difference_as_percent_of_the_mean_size": 2.3, "mean_absolute_difference_in_changes_between_members_as_percent_of_their_mean_size": 5.8}, "RPBE against rev-vdW-DF2": {"on_each_member's_sign": {"agree": 2, "disagree": 0}, "on_each_pair's_order": {"agree": 1, "disagree": 0}, "mean_difference": 0.015, "mean_absolute_difference_as_percent_of_the_mean_size": 5.4, "mean_absolute_difference_in_changes_between_members_as_percent_of_their_mean_size": 40.4}}}]}